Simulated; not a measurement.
{"formula": "CaPtRhO6", "space_group": "P-31c", "property": "electric field gradients and quadrupole couplings", "method": {"name": "r²SCAN", "program": "dft", "known_error": "In our tests on 74 crystals, none a known magnet or with a U, 83 quadrupole couplings lay typically 10% from the measured ones, but small ones can be far off, and in four salts with nearly degenerate d orbitals Fe's Mössbauer splittings were mostly 1.6 to 3 times too large."}, "notes": ["The gradients are for atoms at rest. Vzz is the tensor's principal value of largest size. A coupling is the size of eQVzz/h, for the isotope's tabulated quadrupole moment Q (Stone, IAEA, INDC(NDS)-0833, 2021).", "Spin–orbit coupling is left out, which can move the gradients at and beside Pt. In our tests it moved some heavy elements' by next to nothing, and Bi's in Bi₂Se₃ by over half.", "The gradients are those of the magnetic state, whose order, uneven filling of the orbitals or slight distortion can give a site a gradient or an asymmetry that the structure's symmetry forbids. Where it makes a site's atoms differ, the largest is given. An NQR line leaves out the hyperfine field of that order, which would split it.", "The remaining notes are on the crystal's structure and ground state.", "Without a U, r²SCAN can turn an insulating oxide or halide with moments into a metal.", "The magnetic orders were compared without spin–orbit coupling, which is strong on Rh, and can change which is lowest.", "r²SCAN can give a metal moments that are too large, or that the real one lacks, and can choose the wrong order."], "caution": "Some of these results are doubtful; see the notes after them.", "values": {"sites": {"Ca": {"Vzz_1e21_V_per_m2": -0.7, "asymmetry": 0.0, "isotope": "43Ca", "quadrupole_coupling_size_MHz": 0.691, "highest_NQR_line_MHz": 0.148}, "Pt": {"Vzz_1e21_V_per_m2": null}, "Rh": {"Vzz_1e21_V_per_m2": 2.52, "asymmetry": 0.0}, "O": {"Vzz_1e21_V_per_m2": -7.25, "asymmetry": 0.95, "Vzz_axis": "at 87° to its shortest bond (to Rh)", "isotope": "17O", "quadrupole_coupling_size_MHz": 4.49, "highest_NQR_line_MHz": 1.2}}}, "structure": {"cell": {"a": 5.18, "c": 9.889}, "sites": [["Ca", "2b", 0, 0, 0], ["Pt", "2c", "1/3", "2/3", 0.25], ["Rh", "2d", "2/3", "1/3", 0.25], ["O", "12i", 0.004, 0.368, 0.6428]], "relaxed_in": "r²SCAN", "starting_structure": "a calculated one from the Alexandria database"}, "ground_state": {"method": "r²SCAN", "program": "dft", "energy_above_hull_meV_per_atom": 80, "magnetic_order": "ferromagnetic", "kind_of_order_is_decided_in_this_method": false}, "notes_on_the_results": {"notes": ["In 10²¹ V/m², Vzz comes out as +1.97 (asymmetry 0.00) at Pt. That isn't given as a value, since it's what is left of large parts that cancel, on which our codes have disagreed.", "By Löwdin's projections, O's p orbital along the axis of Vzz holds 1.71 electrons, and the two across it 1.56 each on average. These counts move charge from anions to cations, so they compare only between sites with like neighbours, and to about 0.03 electron. In our tests an imbalance of under 0.2 electron followed the gradient poorly.", "At Ca and Rh, a coarser mesh of k-points may change the gradient by up to a quarter, or by 0.04 × 10²¹ V/m² where it is small.", "Where the asymmetry is near 1, Vzz's sign and axis say little.", "The remaining notes are on the crystal's structure and ground state.", "The magnetic order is undecided, since the lowest states are too close to rank with confidence.", "The gap depends on the order: in r²SCAN and on the same k-points, another state, with opposed spins and no net moment, has a gap of 0.22 eV.", "The Rh ions lie on a symmetry axis and, by a rough count from the net moment, may have their d level partly filled, and no run started from a Jahn–Teller distortion that alternates from ion to ion. So r²SCAN could have missed a gap that needs such a distortion, or an order of the orbitals or charges."]}, "run_times": {"this_property": ["r²SCAN single point with electric field gradients, 2 runs (18 atoms, spin-polarised): 32 s (500 k-points) and 59 s (1,008 k-points) on 16 vCPUs (AMD EPYC).", "r²SCAN single point (18 atoms, 500 k-points, spin-polarised): 35 s on 16 vCPUs (AMD EPYC).", "Together these used 34 vCPU-minutes."]}}